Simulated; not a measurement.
{"formula": "NiAuO2", "space_group": "R-3m", "property": "Mössbauer parameters", "of": {"nucleus": "197Au"}, "method": {"name": "r²SCAN", "program": "dft", "known_error": "Those of linear gold(I) were 11 to 38% too small, and those of square-planar gold(III) up to 1.9 mm/s off, most of all where the measured one is near zero. These runs use the DFT code's usual PAW data, as the ground state did."}, "notes": ["The hyperfine field rests on the calculated magnetic order, leaves out its orbital and dipolar parts, which can be as large, and isn't given as a value. It has hardly been tested at this nucleus, and may be several times off.", "Spin–orbit coupling is left out, which can move the gradients at and beside Au. In our tests it moved some heavy elements' by next to nothing, and Bi's in Bi₂Se₃ by over half.", "The gradients are those of the magnetic state, whose order, uneven filling of the orbitals or slight distortion can give a site a gradient or an asymmetry that the structure's symmetry forbids.", "The remaining notes are on the crystal's structure and ground state.", "r²SCAN+U can choose the wrong magnetic order, or give one to a crystal that really has none."], "caution": "The crystal's structure or ground state is in some doubt; see the notes after the results.", "values": {"sites": {"Au": {"isomer_shift_mm_per_s": null, "quadrupole_splitting_mm_per_s": -2.87, "Vzz_1e21_V_per_m2": -27.0, "asymmetry": 0, "Vzz_axis": "along c (towards a neighbouring O)", "contact_hyperfine_field_T": null}}}, "structure": {"cell": {"a": 2.98, "c": 18.051}, "sites": [["Ni", "3a", 0, 0, 0], ["Au", "3b", 0, 0, 0.5], ["O", "6c", 0, 0, 0.3892]], "relaxed_in": "r²SCAN+U (U = 2.4 eV on Ni)", "starting_structure": "a calculated one from the Materials Project"}, "ground_state": {"method": "r²SCAN+U", "program": "dft", "energy_above_hull_meV_per_atom": 0, "magnetic_order": "ferromagnetic", "kind_of_order_is_decided_in_this_method": false}, "notes_on_the_results": {"notes": ["The parameters are for atoms at rest. Velocities are for the γ ray of 77.3 keV. They are calculated without the U, on the structure and in the magnetic order that r²SCAN+U gave. The splitting has the sign of eQVzz, for the ground level's tabulated quadrupole moment Q of +547 mb (Stone, IAEA, INDC(NDS)-0833, 2021).", "At Au the isomer shift comes out as +0.96 mm/s.", "At Au the calculation gives a contact hyperfine field of −109.8 T, counted as positive along the crystal's net spin moment.", "By Löwdin's projections in the DFT code, Au's d orbitals hold 9.41 electrons, and dxy + dx²−y² − (dxz + dyz)/2 − dz² is +0.44, with z along the axis of Vzz. These counts move charge from anions to cations, so they compare only between sites with like neighbours, and to about 0.03 electron. A positive imbalance makes Vzz more positive, but uneven p orbitals, which aren't counted, often outweigh it.", "The isomer shift is against a source in Pt, from the density at the nucleus by a straight line that is fitted to the measured shifts of 12 sites. It misses those by nearly a fifth of their range, so the shift isn't given as a value.", "The remaining notes are on the crystal's structure and ground state.", "The magnetic order is undecided, since the lowest states are too close to rank with confidence.", "The electrons with a U may settle in several states, and this is the lowest that a search found in this cell.", "The crystal comes out as a metal with its U, which suits insulators: a U favours moments, and an order of charges or orbitals that would open a gap can be missed."]}, "run_times": {"this_property": ["r²SCAN single point with electric field gradients (4 atoms, 25,600 k-points, spin-polarised): 50 s on 16 vCPUs (Intel Xeon).", "r²SCAN single point with electric field gradients on a coarser k-mesh as a check (4 atoms, 10,584 k-points, spin-polarised): 63 s on 4 vCPUs (Intel Xeon).", "r²SCAN single point (4 atoms, 256 k-points, spin-polarised): 7 s on 4 vCPUs (AMD EPYC).", "r²SCAN single point, 2 runs (4 atoms, 5,324 k-points, spin-polarised): 27 to 29 s each on 16 vCPUs (AMD EPYC).", "Together these used 33 vCPU-minutes."]}}